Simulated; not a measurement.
{"formula": "Zr8C2N", "space_group": "C2/m", "property": "optical response and colour of a metal", "method": {"name": "r²SCAN", "program": "dft", "known_error": "In our tests on 21 metals, its reflectance near 633 nm missed the measured one by 4 percentage points in the median, but by 19 to 28 in copper, TiN and AuAl₂, and in an earlier test by 38 in VN."}, "notes": ["The spectrum is that of independent particles, without local fields or spin–orbit coupling. The free electrons' damping isn't calculated, but taken as 0.1 eV. The transitions between bands are smeared by 0.1 eV, and their lifetimes, which would smooth peaks and dips, are left out.", "A reflectance is a flat surface's at normal incidence, and the colour is that of its mirror reflection in daylight. They and ε are means over polarisations. The film is free-standing and has that mean ε, and the sunlight is AM1.5G. The sphere is far smaller than the wavelength, and a value for a range is a mean over photon energy.", "The lowest plasmon is taken as the first energy at which ε₁ rises through zero with an ε₂ under 2, or under 5 if that zero is sharp. The strongest peak of energy loss can lie far higher. Over 8 eV ε₁ often grazes zero, so the plasmon can be many eV wide, and another zero could have counted. Its energy hasn't been tested against measurement."], "structure": {"cell": {"a": 10.449, "b": 7.726, "c": 4.971, "beta": 90.72}, "sites": [["Zr", "4i", 0.1755, 0, 0.7437], ["Zr", "4i", 0.3924, 0, 0.2483], ["Zr", "8j", 0.1025, 0.2082, 0.2404], ["C", "4i", 0.3887, 0, 0.7458], ["N", "2a", 0, 0, 0]], "relaxed_in": "r²SCAN", "starting_structure": "a calculated one from the Alexandria database"}, "values": {"unscreened_plasma_energy_of_free_electrons_eV": 2.6, "least_unscreened_plasma_energy_over_polarisations_eV": 2.28, "polarisation_of_plasmon_and_onset": "in the direction in which the crystal conducts best", "lowest_plasmon_eV": 16.6, "interband_onset_eV": null, "reflectance_percent": {"450 nm": 47, "550 nm": 48, "633 nm": 49, "650 nm": 49}, "permittivity_at_633_nm": {"ε1": 2.3, "ε2": 18}, "interband_ε2": {"0.5 eV": 64, "0.75 eV": 45, "1 eV": 31, "1.25 eV": 25, "1.5 eV": 21, "2 eV": 17, "3 eV": 12, "5 eV": 8.5}, "colour_CIELAB": {"L*": 75, "a*": 0, "b*": 2, "C*": 2}, "sunlight_absorbed_by_an_opaque_piece_percent": 46, "daylight_through_a_10_nm_film_percent": 28, "width_of_hyperbolic_range_eV": 0.0, "absorption_of_a_small_sphere_in_water_um2_per_um3": {"400 to 700 nm": 16, "700 to 1350 nm": 6.2}, "mean_interband_ε2_from_800_to_2500_nm": 35}, "ground_state": {"method": "r²SCAN", "program": "dft", "energy_above_hull_meV_per_atom": 102, "magnetic_order": "none"}, "notes_on_the_results": {"notes": ["The free electrons' plasma energy is 2.60 eV (3.0 along c, 2.4 along a and 2.3 along b). The plasmon is given for light polarised in the direction in which the crystal conducts best. That polarisation's ε₁ first rises through zero at 1.15 eV, but with an ε₂ of 27 that is too damped to count as a plasmon. The lowest zero that is sharp, or has little loss, is the plasmon at 16.60 eV.", "For light polarised in the direction in which the crystal conducts best, the ε₂ of the transitions between bands is already over 1 at 0.3 eV, the lowest energy that is looked at, so no onset is given. A clear window, in which it stays under 1 just above the plasmon, is looked for only where the plasmon lies under 5 eV.", "At 633 nm, depending on the polarisation, the reflectance runs from 47 to 53%, a contrast of 6 points.", "The absorption of a small sphere of it in water has no strong, clear peak between 0.5 and 5 eV, but rises to 52 μm² per μm³ by 5 eV. The sphere's plasmon needs ε₁ near −3.5 and a small ε₂.", "From 2.02 eV to 3.88 eV, ε₁ is negative for one polarisation and positive for another, and that is the widest of several such stretches. But to count as hyperbolic it has to be larger in size than ε₂ in both, and no such range is 0.05 eV wide. Within that stretch it comes nearest at 3.52 eV, where ε is −1.8 + 11i at 26° from c and 2.5 + 10i along b."]}, "run_times": {"this_property": ["r²SCAN single point with independent-particle optics (11 atoms, 288 k-points, 99 empty bands): 26 min on 16 vCPUs (AMD EPYC)."]}}